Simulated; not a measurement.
{"formula": "HfMnAs", "space_group": "P2_1/m", "property": "magnetic ground state among collinear orders", "method": {"name": "r²SCAN", "program": "dft", "known_error": "On metals of V to Ni other than oxides and halides in our tests, it told rightly whether a magnet has a net moment or is an antiferromagnet in 82 of 96, made strong magnets' net moments 14% too large on average, and gave moments to 13 of 22 that have no magnetic order. Its competing phases and elements may have used any of our builds. Put on one zero, their energies agreed within 0.13 meV per atom in nine of ten, but about one magnetic run in fifty ended in another state."}, "notes": ["The moments are spins alone, and a site's is that within a sphere whose radius is about 0.4 of its atom's shortest bond.", "A label such as Hf1 counts that element's sites, in the structure's order.", "The values with spin–orbit coupling rest on a further run, with no atom moved and the spins started along c. All the others leave it out.", "Moments that are too large can reverse the polarisation's sign, as they do in iron.", "In our tests r²SCAN made most magnetic metals' net moments too large, a few by over half. A weak moment can be several times too large, and even a large one may not be real.", "r²SCAN's large moments on Mn made several metals' volumes over 5% too large in our tests."], "caution": "Some of these results are doubtful; see the notes after them.", "values": {"magnetic_order": "ferrimagnetic", "kind_of_order_is_decided_in_this_method": true, "net_moment_μB_per_formula_unit": 0.78, "magnetisation_T": 0.19, "site_moments_μB": {"Hf1": -0.06, "Hf3": -0.23, "Mn1": 2.81, "Mn2": -2.96, "Mn3": 3.05}, "spin_polarisation_at_fermi_level_percent": -28, "with_spin_orbit": {"sizes_of_spin_moments_μB": {"Hf": {"from": 0.01, "to": 0.23}, "Mn": {"from": 2.81, "to": 3.04}}, "net_spin_moment_μB_per_formula_unit": 0.78}, "without_it_on_the_same_k_points": {"sizes_of_spin_moments_μB": {"Hf": {"from": 0.01, "to": 0.23}, "Mn": {"from": 2.81, "to": 3.04}}, "net_spin_moment_μB_per_formula_unit": 0.77}, "list_of_orders": [{"order": "the ground state's order (spins opposed in none of the Mn1–Mn1 pairs at 2.71 Å, none of the Mn1–Mn3 pairs at 2.86 Å and all of the Mn1–Mn2 pairs at 4.42 Å)", "energy_meV_per_magnetic_atom": -30}, {"order": "spins opposed in none of the Mn1–Mn1 pairs at 2.71 Å, half of the Mn1–Mn3 pairs at 2.86 Å and all of the Mn1–Mn2 pairs at 4.42 Å", "energy_meV_per_magnetic_atom": -12.7}, {"order": "spins opposed in none of the Mn1–Mn1 pairs at 2.71 Å, all of the Mn1–Mn3 pairs at 2.86 Å and none of the Mn1–Mn2 pairs at 4.42 Å", "energy_meV_per_magnetic_atom": -6.7}, {"order": "parallel spins", "energy_meV_per_magnetic_atom": 0}, {"order": "spins opposed in all of the Mn1–Mn1 pairs at 2.71 Å, half of the Mn1–Mn3 pairs at 2.86 Å and half of the Mn1–Mn2 pairs at 4.42 Å", "energy_meV_per_magnetic_atom": 16.4}]}, "structure": {"cell": {"a": 6.714, "b": 3.676, "c": 11.649, "beta": 89.65}, "sites": [["Hf", "2e", 0.0399, 0.25, 0.2824], ["Hf", "2e", 0.5392, 0.25, 0.3831], ["Hf", "2e", 0.6534, 0.25, 0.0864], ["Mn", "2e", 0.0042, 0.25, 0.9146], ["Mn", "2e", 0.1338, 0.25, 0.5419], ["Mn", "2e", 0.6321, 0.25, 0.7959], ["As", "2e", 0.2465, 0.25, 0.0783], ["As", "2e", 0.2573, 0.25, 0.7482], ["As", "2e", 0.7574, 0.25, 0.5874]], "relaxed_in": "r²SCAN", "starting_structure": "a calculated one from the Open Quantum Materials Database"}, "ground_state": {"method": "r²SCAN", "program": "dft", "energy_above_hull_meV_per_atom": 13}, "notes_on_the_results": {"notes": ["By their coarse meshes of k-points, the list's energies can be several meV off.", "The polarisation is averaged over about 0.1 eV, and is negative since it favours the minority spin.", "Another structure of this formula, one built by analogy with a form of HfFeAs, in space group Pnma, lies 8 meV per atom below the crystal.", "Spins are parallel out to 3.68 Å, and opposed in all of the Mn1–Mn2 pairs at 4.42 Å and in none of the Mn1–Mn3 pairs at 4.43 Å.", "This is the lowest state found from 48 collinear starts. The list's distances and energies, per Mn, are from rougher runs with fewer k-points, on the structure relaxed from parallel spins. With the two compared states relaxed and with the full k-points, this state lies 37 meV per Mn below parallel spins. The list leaves out further states, from −5.8 up."]}}